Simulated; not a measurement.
{"material": "A free film of rutile (P4₂/mnm) SnO2 with (101) faces, 6 layers of cations thick, at its crystal's own lattice, with 3 × (HF taken up) on each face of the cell", "series": ["A free film of rutile (P4₂/mnm) SnO2 with (101) faces, 6 layers of cations thick, at its crystal's own lattice, with both faces ended alike. What changes is the ending.", "A free film of rutile (P4₂/mnm) SnO2 with (101) faces, 6 layers of cations thick, at its crystal's own lattice, with n × (HF taken up) on each face of the cell. What changes is the number n."], "method": "Plane-wave PAW DFT in VASP 6.6.1, with static nuclei and a 600 eV cutoff, on a neutral periodic film of Sn12O24F6H6 with 14 Å of vacuum and a dipole correction. It was cut from the crystal's r²SCAN+rVV10 structure (indexed on a cell of 4.748, 4.748 and 3.201 Å at 90.0°, 90.0° and 90.0°), with a face of 4.748 × 5.726 Å at 90.0°. Energies are on a 2×3 k-mesh that is shifted off Γ. Levels are on a 4×4 one with Γ, which can miss a band's edge, and so are HSE06's energies, as differences from r²SCAN+rVV10's. One-shot HSE06 is HSE06's energy and levels on r²SCAN+rVV10's orbitals, without self-consistency. There is no vibrational energy, substrate or electrode. The learned potential PET-MAD, with an electrostatic term of ours, relaxed 740 arrangements of a face on 2 cuts of the crystal, with the inside held, and then 64 whole films. With its steps, r²SCAN+rVV10 relaxed 3 structures, and this is the lowest that keeps the phase. The others ended +0.01 and +0.01 eV from it. No larger cell was searched, and no other phase unless the film fell into it. Every atom was free, with no symmetry. The other functionals' values are single points on that structure and on its crystal's. By our own marks, a film keeps its phase if at most a twentieth of its middle layers' bonds break, as few are new, and as vectors they lie within 0.35 Å of the crystal's on average. A bond that moves by over 1.2 Å counts as broken.", "known_errors": ["We have no measured energy for this sort of ending.", "The crystals' ionisation energies in HSE06, one-shot or self-consistent, against 9 from photoemission on oxides and GaN: 7% off on average (our mark is 10%), and 3 are too large in size; the changes between them are 71% off (mark 50%), and 24 of 27 go the right way. This missed our marks.", "A search with twice the effort, from another seed, found a lower form, by over 0.02 J/m², in 3 of 34 films with an ending or moved ions that keep their phase. The largest gain was 0.09 J/m², or 8% of their mean surface energy.", "The records give the forms so found, but a film with no such start may have missed as much.", "With hydrogen on the faces, the levels depend on which of several nearly tied arrangements is lowest. In 33 of our first 94 watered films with several forms, those within 0.1 eV of each other differed by over 0.5 eV in the vacuum's step, and by up to 1.9 eV, or 30% of an ionisation energy.", "In PBEsol, Quantum ESPRESSO's energies for each area differ from VASP's by 1.1% on average, in 82 of our bare films.", "On average over the 16 of our bare SnO2 films that had both, one-shot HSE06 differs from self-consistent HSE06 by 1.1% in the energy for each area, +0.05 eV (+0.6%) in the ionisation energy and +0.01 eV (+0.5%) in the gap."], "doubts": ["Some of these results are doubtful; see the notes after them."], "thickness_at_the_crystal's_density_nm": 1.59, "r²SCAN+rVV10_phase": "Of the 36 bonds that its middle has as cut, it has broken 0, and it has made 0 new. As vectors they lie 0.01 Å from the crystal's. The coordination there is 6.0. So it keeps its phase.", "energies": {"about": "The film's energy over that of its crystal and the gases, for the area of its two faces, so it's their mean. The cell takes up 6 HF, as free molecules at 0 K.", "surface_energy_J_per_m2": {"r²SCAN+rVV10": -0.996, "r²SCAN": -1.026, "PBEsol": -0.984, "LDA": -1.351, "one-shot HSE06": -0.872}, "the_compound's_usual_phase": "rutile (P4₂/mnm)", "the_film's_energy_over_that_phase's_crystal_and_the_gases_meV_per_cation": {"r²SCAN+rVV10": -281.7, "r²SCAN": -290.2, "PBEsol": -278.4, "LDA": -382.0, "one-shot HSE06": -246.5}, "coverage": "11.04 × (HF taken up) per nm²", "energy_of_the_change_from_the_bare_film_eV": {"for": "each (HF taken up)", "r²SCAN+rVV10": -1.656, "r²SCAN": -1.555, "PBEsol": -1.437, "LDA": -1.782, "one-shot HSE06": -1.421, "methods_agree_on_the_sign": "yes"}}, "r²SCAN+rVV10_stress": {"about": "The film's stress beyond its crystal's, as the mean of its two faces. It's positive where a face would shrink, and x is along the cell's first axis.", "surface_stress_N_per_m": {"xx": -0.7, "yy": -0.75, "xy": 0.0}}, "levels_eV": {"the_top's_vacuum_over_the_bottom's": {"r²SCAN+rVV10": 0.0, "r²SCAN": 0.0, "PBEsol": 0.0, "LDA": 0.0}, "about_the_edges": "Against the vacuum beside each face. The film's own edges are its last filled and first empty levels, wherever in the film they lie. The crystal's edges are those of the bulk, placed by the mean potential at the middle layers' cations, so they leave out surface states and confinement.", "the_film's_own_edges": {"r²SCAN+rVV10": {"top": {"ionisation_energy": 8.91, "electron_affinity": 6.7}, "bottom": {"ionisation_energy": 8.91, "electron_affinity": 6.7}, "gap": 2.22}, "one-shot HSE06": {"top": {"ionisation_energy": 9.79, "electron_affinity": 6.49}, "bottom": {"ionisation_energy": 9.79, "electron_affinity": 6.49}, "gap": 3.31}}, "the_crystal's_edges": {"r²SCAN+rVV10": {"top": {"ionisation_energy": 8.85, "electron_affinity": 7.07}, "bottom": {"ionisation_energy": 8.85, "electron_affinity": 7.07}, "gap": 1.78}, "one-shot HSE06": {"top": {"ionisation_energy": 9.72, "electron_affinity": 6.86}, "bottom": {"ionisation_energy": 9.72, "electron_affinity": 6.86}, "gap": 2.87}}, "change_in_the_crystal's_ionisation_energy_from_the_bare_film_as_the_faces'_mean": {"r²SCAN+rVV10": 1.06, "one-shot HSE06": 1.06, "methods_agree_on_the_sign": "yes"}}, "r²SCAN+rVV10_structure": {"about": "Coordinations are Hoppe's effective ones, with their weighted bond lengths. An anion's charge is Bader's, with its hydrogens'. A face's anions are those down to 1.2 Å under its outer layer of cations.", "space_group_within_0.05_A": "P2_1", "its_cut_leaves_two_like_faces": true, "the_crystal": {"coordination": 6.0, "bond_A": 2.061, "bader_charge_e": 2.6, "anions": ["4 O on 3 cations at 2.06 Å, -1.30 e"]}, "layers_of_cations_from_the_top": {"coordination": [5.9, 6.0, 6.0, 6.0, 6.0, 5.9], "bond_A": [2.035, 2.061, 2.06, 2.06, 2.061, 2.035], "bader_charge_e": [2.66, 2.6, 2.6, 2.6, 2.6, 2.66]}, "spacings_between_them_A": [2.659, 2.653, 2.655, 2.652, 2.658], "their_changes_from_the_crystal's_percent": [0.2, 0.0, 0.0, -0.1, 0.2], "each_face's_anions_and_any_foreign_ones_inside": {"top": ["2 F on 1 cation at 1.96 Å, -0.75 e", "1 FH on 0 cations, +0.01 e", "2 O on 3 cations at 2.05 Å, -1.30 e", "2 OH on 2 cations at 2.06 Å, -0.61 e"], "bottom": ["2 F on 1 cation at 1.96 Å, -0.75 e", "1 FH on 0 cations, +0.01 e", "2 O on 3 cations at 2.05 Å, -1.30 e", "2 OH on 2 cations at 2.06 Å, -0.61 e"]}, "cell_A": [[4.748, 0.0, 0.0], [0.0, 5.726, 0.0], [0.0, 0.0, 33.7]], "fractional_positions": {"F": "0.0863 0.5029 0.7921; 0.6942 0.6115 0.7485; 0.7609 0.1065 0.7450; 0.2603 0.0794 0.2550; 0.1935 0.5744 0.2514; 0.5839 0.6868 0.2079", "H": "0.9110 0.5560 0.7818; 0.1787 0.4261 0.7491; 0.4404 0.9917 0.7363; 0.9401 0.1945 0.2637; 0.6780 0.7607 0.2508; 0.4088 0.6332 0.2182", "O": "0.2958 0.9062 0.7209; 0.2110 0.3993 0.7203; 0.8063 0.8331 0.6728; 0.6993 0.3379 0.6719; 0.3030 0.6002 0.6427; 0.1942 0.1014 0.6425; 0.6942 0.0227 0.5940; 0.8034 0.5238 0.5938; 0.1950 0.7884 0.5635; 0.3040 0.2885 0.5635; 0.8042 0.2102 0.5152; 0.6944 0.7103 0.5152; 0.1943 0.4762 0.4848; 0.3043 0.9763 0.4848; 0.8039 0.8979 0.4365; 0.6949 0.3980 0.4364; 0.3033 0.6627 0.4061; 0.1940 0.1638 0.4059; 0.6938 0.0851 0.3575; 0.8027 0.5862 0.3573; 0.1989 0.8485 0.3280; 0.3060 0.3533 0.3272; 0.7105 0.7870 0.2797; 0.7954 0.2801 0.2791", "Sn": "0.9926 0.1248 0.6971; 0.5047 0.6243 0.6969; 0.0004 0.8122 0.6181; 0.4984 0.3123 0.6180; 0.4997 0.9993 0.5394; 0.9989 0.4995 0.5394; 0.4988 0.6869 0.4606; 0.9997 0.1871 0.4606; 0.9982 0.8742 0.3819; 0.5001 0.3743 0.3818; 0.0043 0.5621 0.3031; 0.4922 0.0616 0.3029"}}, "notes_on_the_results": {"doubts": ["Some of its molecules are on no cation, and can turn at little cost, so its levels and the vacuum's step are those of just one of many nearly tied arrangements."]}, "run_times": ["a crystal's r²SCAN+rVV10 relaxation in VASP, with steps from PET-MAD (6 atoms): 398 s on 16 vCPUs (AMD EPYC).", "a search of the faces with the learned potential PET-MAD, 6 runs (36 to 48 atoms): 131 to 397 s each on 16 vCPUs (AMD EPYC, Intel Xeon).", "a film's r²SCAN+rVV10 relaxation in VASP, with steps from PET-MAD, 7 runs (36 to 48 atoms): 963 to 4,520 s each on 16 vCPUs (AMD EPYC, Intel Xeon).", "relaxations with the learned potential PET-MAD, 3 runs (36 to 48 atoms): 28 to 35 s each on 8 vCPUs (AMD EPYC, Intel Xeon).", "a film's single points in VASP, in r²SCAN+rVV10, r²SCAN, PBEsol and the LDA, with Bader's charges by critic2, 2 runs (36 to 48 atoms): 1,234 to 1,408 s each on 16 vCPUs (AMD EPYC, Intel Xeon).", "a film's one-shot HSE06 single point in VASP, after one in r²SCAN+rVV10 (48 atoms): 1,483 s on 32 vCPUs (AMD EPYC).", "a crystal's single points in VASP, in r²SCAN+rVV10, r²SCAN, PBEsol and the LDA, with Bader's charges by critic2 (6 atoms): 233 s on 8 vCPUs (AMD EPYC).", "a crystal's one-shot HSE06 single point in VASP, after one in r²SCAN+rVV10, 2 runs (6 atoms): 336 to 343 s each on 16 vCPUs (AMD EPYC).", "a crystal's single points in VASP, in r²SCAN+rVV10, r²SCAN, PBEsol and the LDA, with Bader's charges by critic2 (6 atoms): 265 s on 16 vCPUs (Intel Xeon).", "a film's one-shot HSE06 single point in VASP, after one in r²SCAN+rVV10 (36 atoms): 1,550 s on 16 vCPUs (Intel Xeon).", "a molecule's r²SCAN+rVV10 relaxation in VASP, and its single points in the other functionals (2 atoms): 496 s on 16 vCPUs (AMD EPYC)."]}